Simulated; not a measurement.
{"formula": "Mg2NiBr6", "space_group": "C2/m", "property": "electric field gradients and quadrupole couplings", "method": {"name": "r²SCAN+U+rVV10 (U = 2.4 eV on Ni)", "program": "our DFT code", "known_error": "In our tests on 74 crystals, none a known magnet or with a U, 83 quadrupole couplings lay typically 10% from the measured ones, but small ones can be far off, and in four salts with nearly degenerate d orbitals Fe's Mössbauer splittings were mostly 1.6 to 3 times too large."}, "notes": ["The gradients are for atoms at rest. Vzz is the tensor's principal value of largest size. A coupling is the size of eQVzz/h, for the isotope's tabulated quadrupole moment Q (Stone, IAEA, INDC(NDS)-0833, 2021). A site's number counts its element's sites in the structure's order.", "The gradient at Ni is less sure than the known error says. In our repeats of gradients over 0.3 × 10²¹ V/m² that passed our other checks, our DFT code's and VASP's sizes differed by over a quarter at 17 of 48 sites of Ni and 12 of 44 of Ir, against 4% of all others.", "The gradients are those of the magnetic state, whose order, uneven filling of the orbitals or slight distortion can give a site a gradient or an asymmetry that the structure's symmetry forbids. Where it makes a site's atoms differ, the largest is given. An NQR line leaves out the hyperfine field of that order, which would split it.", "The remaining notes are on the crystal's structure and ground state.", "In our tests on five chlorides and bromides, the gap in r²SCAN with a U was up to 1.5 eV too narrow.", "r²SCAN+U+rVV10 can choose the wrong magnetic order, or give one to a crystal that really has none."], "caution": "Some of these results are doubtful; see the notes after them.", "values": {"sites": {"Mg": {"Vzz_1e21_V_per_m2": 0.136, "asymmetry": 0.52, "isotope": "25Mg", "quadrupole_coupling_size_MHz": 0.654, "highest_NQR_line_MHz": 0.187}, "Ni": {"Vzz_1e21_V_per_m2": -0.51, "asymmetry": 0.19, "isotope": "61Ni", "quadrupole_coupling_size_MHz": 1.99, "highest_NQR_line_MHz": 1.0}, "Br1": {"Vzz_1e21_V_per_m2": 8.52, "asymmetry": 0.24, "Vzz_axis": "towards a neighbouring Ni", "isotope": "79Br", "quadrupole_coupling_size_MHz": 63.6, "highest_NQR_line_MHz": 32.1}, "Br2": {"Vzz_1e21_V_per_m2": -2.77, "asymmetry": 0.52, "Vzz_axis": "at 57° to its shortest bond (to Mg)", "isotope": "79Br", "quadrupole_coupling_size_MHz": 20.7, "highest_NQR_line_MHz": 10.8}, "Br3": {"Vzz_1e21_V_per_m2": -8.94, "asymmetry": 0.83, "Vzz_axis": "at 78° to its shortest bond (to Ni)", "isotope": "79Br", "quadrupole_coupling_size_MHz": 66.7, "highest_NQR_line_MHz": 37.0}}}, "structure": {"cell": {"a": 14.078, "b": 3.767, "c": 9.034, "beta": 106.07}, "sites": [["Mg", "4i", 0.3342, 0, 0.6692], ["Ni", "2a", 0, 0, 0], ["Br", "4i", 0.0287, 0, 0.2937], ["Br", "4i", 0.3033, 0, 0.3639], ["Br", "4i", 0.3706, 0, 0.9735]], "relaxed_in": "r²SCAN+U+rVV10 (U = 2.4 eV on Ni)", "starting_structure": "a calculated one from the Alexandria database"}, "ground_state": {"method": "r²SCAN+U+rVV10", "program": "our DFT code", "energy_above_hull_meV_per_atom": 7, "magnetic_order": "antiferromagnetic"}, "notes_on_the_results": {"notes": ["By Löwdin's projections, Br1's p orbital along the axis of Vzz holds 1.82 electrons, and the two across it 1.90 each on average; Br2's p orbital along the axis of Vzz holds 1.91 electrons, and the two across it 1.89 each on average; Br3's p orbital along the axis of Vzz holds 1.91 electrons, and the two across it 1.83 each on average. These counts move charge from anions to cations, so they compare only between sites with like neighbours, and to about 0.03 electron. In our tests an imbalance of under 0.2 electron followed the gradient poorly.", "Where the asymmetry is near 1, Vzz's sign and axis say little."]}, "run_times": {"this_property": ["Our DFT code, r²SCAN+U+rVV10 single point with electric field gradients (18 atoms, 96 k-points, spin-polarised): 81 s on 16 vCPUs (Intel Xeon).", "Our DFT code, r²SCAN+U+rVV10 single point (18 atoms, 96 k-points, spin-polarised): 37 s on 16 vCPUs (AMD EPYC).", "Together these used 31 vCPU-minutes."]}}